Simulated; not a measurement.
{"formula": "SrCuTeF", "space_group": "P4/nmm", "property": "phonon spectrum", "method": {"name": "harmonic phonons by finite displacements in r²SCAN", "program": "Our DFT code for the forces and phonopy 4.13 for the interpolation, with our own scripts for the force constants and sums", "known_error": "In our tests of r²SCAN, 11 of 136 crystals with a measured structure had an imaginary mode, and in 7 crystals whose lowest mode was at 20i to 73i cm⁻¹, VASP's lay within 9 cm⁻¹ of it."}, "notes": ["The force constants are from frozen waves at 8 distinct wavevectors, on a superlattice that is at least 11 Å across.", "The LO–TO splitting is from Born charges and ε∞ found by perturbation theory in our DFT code with r²SCAN.", "The optical frequencies at Γ are without the shift of the longitudinal modes.", "The zone's boundary is listed only where a wave doubles the cell.", "The dispersion's lines are in the reciprocal axes of the conventional cell, and run from Γ up to the wave that doubles the primitive cell. A point with * is interpolated, which is least sure for the lowest branches, and can make a real mode imaginary. At ζ = 0 the longitudinal modes have their shift for that direction.", "A negative frequency is an imaginary one.", "The values leave out spin–orbit coupling.", "The remaining notes are on the crystal's structure and ground state.", "r²SCAN puts Cu's and Ag's filled d levels too high, so such a compound's gap is typically 0.6 to 1.1 eV too narrow, and can close.", "With spin–orbit coupling a gap in r²SCAN is usually too narrow, so it needn't be nearer the real one than the gap without."], "caution": "Some of these results are doubtful; see the notes after them.", "structure": {"origin_choice": 2, "cell": {"a": 4.24, "c": 9.206}, "sites": [["Sr", "2c", 0.25, 0.25, 0.3542], ["Cu", "2a", 0.75, 0.25, 0], ["Te", "2c", 0.25, 0.25, 0.8262], ["F", "2b", 0.75, 0.25, 0.5]], "relaxed_in": "r²SCAN", "starting_structure": "a calculated one from the Materials Project"}, "values": {"has_imaginary_modes": true, "most_imaginary_frequency_cm-1": -30, "most_imaginary_at": "Z", "highest_frequency_cm-1": 353, "optical_frequencies_at_gamma_cm-1": [-16, -16, 74, 74, 82, 103, 112, 112, 120, 120, 130, 135, 140, 140, 161, 218, 218, 221, 266, 271, 271], "highest_longitudinal_frequency_at_gamma_cm-1": 353, "frequencies_at_zone_boundary_cm-1": {"Z": [-30, -30, 40, 40, 50, 68, 68, 68, 104, 107, 107, 126, 126, 138, 138, 142, 143, 163, 218, 218, 219, 271, 271, 353], "A": [30, 30, 62, 62, 93, 93, 97, 97, 108, 108, 141, 141, 144, 144, 144, 144, 168, 168, 196, 196, 227, 227, 298, 298], "M": [30, 30, 60, 60, 93, 93, 98, 98, 115, 115, 133, 133, 143, 143, 144, 144, 170, 170, 196, 196, 227, 227, 299, 299], "X": [32, 32, 46, 46, 77, 77, 94, 94, 99, 99, 126, 126, 140, 140, 141, 141, 166, 166, 232, 232, 244, 244, 267, 267], "R": [32, 32, 53, 53, 74, 74, 86, 86, 99, 99, 126, 126, 139, 139, 148, 148, 164, 164, 231, 231, 244, 244, 269, 269]}, "dispersion_cm-1": {"(ζ, 0, 0)": {"ζ = 0": [-16, -16, 0, 0, 0, 74, 75, 82, 103, 112, 112, 120, 130, 135, 136, 140, 140, 161, 218, 221, 254, 266, 271, 271], "ζ = 1/24*": [-18, -15, 6, 13, 16, 74, 75, 82, 103, 112, 113, 120, 130, 135, 137, 140, 140, 160, 218, 221, 255, 265, 271, 271], "ζ = 1/8*": [-11, -3, 18, 36, 39, 74, 76, 77, 101, 112, 120, 122, 131, 134, 139, 140, 143, 155, 219, 221, 258, 258, 269, 272], "ζ = 1/4*": [22, 30, 34, 54, 56, 72, 81, 83, 98, 110, 122, 133, 135, 135, 140, 141, 149, 155, 222, 225, 247, 263, 263, 272], "ζ = 3/8*": [29, 33, 47, 51, 61, 82, 90, 90, 99, 106, 123, 130, 131, 137, 141, 147, 159, 163, 226, 234, 239, 255, 265, 269], "ζ = 1/2": [32, 32, 46, 46, 77, 77, 94, 94, 99, 99, 126, 126, 140, 140, 141, 141, 166, 166, 232, 232, 244, 244, 267, 267]}, "(ζ, ζ, 0)": {"ζ = 0": [-16, -16, 0, 0, 0, 74, 75, 82, 103, 112, 112, 120, 130, 135, 136, 140, 140, 161, 218, 221, 254, 266, 271, 271], "ζ = 1/24*": [-20, -9, 12, 17, 20, 74, 75, 81, 102, 113, 114, 121, 130, 135, 137, 140, 140, 160, 217, 221, 255, 264, 270, 272], "ζ = 1/8*": [-15, 34, 34, 42, 44, 73, 74, 80, 98, 120, 122, 126, 132, 134, 140, 142, 142, 153, 214, 222, 253, 262, 264, 277], "ζ = 1/4": [21, 39, 56, 56, 66, 73, 92, 94, 97, 125, 128, 131, 136, 136, 142, 145, 151, 157, 208, 224, 239, 243, 280, 286], "ζ = 3/8*": [24, 31, 59, 61, 86, 87, 92, 97, 109, 120, 134, 136, 141, 142, 144, 146, 163, 164, 200, 210, 226, 234, 293, 295], "ζ = 1/2": [30, 30, 60, 60, 93, 93, 98, 98, 115, 115, 133, 133, 143, 143, 144, 144, 170, 170, 196, 196, 227, 227, 299, 299]}, "(0, 0, ζ)": {"ζ = 0": [-16, -16, 0, 0, 0, 74, 74, 93, 103, 112, 112, 120, 120, 130, 140, 140, 151, 161, 218, 218, 221, 271, 271, 353], "ζ = 1/8*": [-22, -22, 15, 19, 19, 74, 74, 91, 103, 111, 111, 121, 121, 131, 140, 140, 150, 161, 218, 218, 220, 271, 271, 353], "ζ = 1/4*": [-27, -27, 30, 30, 30, 71, 71, 84, 103, 109, 109, 123, 123, 135, 139, 139, 148, 162, 218, 218, 220, 271, 271, 353], "ζ = 3/8*": [-30, -30, 37, 37, 43, 69, 69, 75, 104, 108, 108, 125, 125, 138, 138, 139, 146, 162, 218, 218, 220, 271, 271, 353], "ζ = 1/2": [-30, -30, 40, 40, 50, 68, 68, 68, 104, 107, 107, 126, 126, 138, 138, 142, 143, 163, 218, 218, 219, 271, 271, 353]}}, "density_of_states": {"bin_width_cm-1": 20, "percent_of_modes": [1, 8, 7, 7, 12, 5, 17, 13, 4, 0, 3, 9, 3, 5, 4, 0, 0, 0], "percent_imaginary": 0.6}, "mean_frequency_cm-1": null, "zero_point_energy_meV_per_atom": null, "vibrational_entropy_J_per_K_mol_atoms": null, "isochoric_heat_capacity_J_per_K_mol_atoms": null}, "ground_state": {"method": "r²SCAN", "program": "our DFT code", "energy_above_hull_meV_per_atom": 11, "magnetic_order": "none"}, "notes_on_the_results": {"notes": ["There are imaginary modes at 2 of the 8 wavevectors that were calculated. The lowest calculated mode is 30i cm⁻¹ at Z. It has 45% of its kinetic energy on Cu, 36% on Te and 16% on Sr, and moves the atoms mostly perpendicular to c. Cu moves furthest. So the crystal would distort at 0 K, unless zero-point motion prevents it. Heat can make such a structure stable, which harmonic phonons can't show.", "The sums over the modes don't count as values, since they need every mode to be real. With every imaginary mode, which is 0.6% of all, taken as a real one of the same size, the sums over the zone give a mean frequency of 138 cm⁻¹, a zero-point energy of 25.7 meV per atom, and at 298 K an entropy of 40.3 and a heat capacity of 23.8 J/(K·mol of atoms). The lowest gap in the spectrum runs from 170 to 196 cm⁻¹."]}, "run_times": {"this_property": ["Our DFT code, r²SCAN single point, 9 runs (8 atoms, 128 k-points): 12 to 27 s each on 4 vCPUs (AMD EPYC), summing to 3.2 min.", "Our DFT code, r²SCAN single point, 24 runs: from 13 s (16 atoms, 64 k-points) to 47 s (32 atoms, 32 k-points) on 16 vCPUs (AMD EPYC), summing to 9.8 min.", "Our DFT code, r²SCAN DFPT permittivity and Born charges with their ground state (8 atoms, 100 k-points, further k-points of its own for the field's response): 52 s on 4 vCPUs (AMD EPYC).", "phonopy, phonon spectrum and thermal properties from given force constants (8 atoms): 2 s on 4 vCPUs (AMD EPYC).", "phonopy, phonon density of states from given force constants (8 atoms): 1 s on 4 vCPUs (AMD EPYC).", "phonopy, phonon dispersion from given force constants (8 atoms): 1 s on 4 vCPUs (AMD EPYC).", "Together these used 2.9 vCPU-hours."]}}